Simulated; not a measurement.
{"formula": "InSe", "space_group": "Fm-3m", "property": "orbital make-up of the electronic states", "method": {"name": "r²SCAN, with Löwdin's projections of the states", "program": "our DFT code", "known_error": "In our tests on 61 crystals, our DFT code and VASP agreed within 0.05 eV on a centre and 1 point on a share nine times in ten, but another choice of orbitals often changes a share by 10 to 60% of itself, and typically moves a centre by 0.1 eV, or by 0.3 for an early metal's d and 0.7 for a metal's p."}, "notes": ["Our DFT code projects the states on free atoms' orbitals, made orthogonal by Löwdin's method, and our own script averages over energy, so counts and shares are approximate.", "A shell's centre is the mean energy of the middle 80% of its filled states, over all its element's atoms, and its marks are the means around their 10% and 90% points. Its count includes its share of the bonds, so a formally empty shell has one too.", "Energies are from the Fermi level, and states are counted down to −17 eV. A shell may have gaps between its marks, so its centre is a mean and needn't be a level. Weight in a distant band can pull a mark far out, and the centre too.", "Densities of states are of both spins, and are converged to about 5%, except beside narrow peaks and in dips. Those at the Fermi level are averaged over about 0.1 eV, so beside a steep edge they take in its tail.", "The rest of the states lies in shells that aren't named, such as most elements' outer s, or in no orbital, as between the atoms.", "These states are calculated without spin–orbit coupling, which would split In 5p and Se 4p."], "caution": "The crystal's structure or ground state is in some doubt; see the notes after the results.", "values": {"filled_shells": {"In 5s": {"electrons_per_atom": 1.4, "centre_eV": -4.68, "lower_mark_eV": -8.3, "upper_mark_eV": -0.5}, "In 5p": {"electrons_per_atom": 1.4, "centre_eV": null, "lower_mark_eV": null, "upper_mark_eV": -1.6}, "Se 4p": {"electrons_per_atom": 4.5, "centre_eV": -3.83, "lower_mark_eV": -6.5, "upper_mark_eV": -2.0}}, "states_at_the_fermi_level_per_eV_per_atom": 0.51, "mean_states_per_eV_per_atom_in_ranges_from_the_fermi_level": {"−1.5 to 0 eV": 0.26, "−0.3 to 0 eV": 0.41, "0 to 0.3 eV": 0.53, "0 to 1.5 eV": 0.33}, "shares_at_the_fermi_level_percent": {"In 5s": 42, "Se 4p": 40, "In 5p": 14, "the rest": 5}, "states_at_the_fermi_level_per_eV_per_atom_of_its_element": {"In 5s": 0.43, "In 5p": 0.14, "Se 4p": 0.41}}, "structure": {"cell": {"a": 5.862}, "sites": [["In", "4a", 0, 0, 0], ["Se", "4b", 0.5, 0.5, 0.5]], "relaxed_in": "r²SCAN", "starting_structure": "a calculated one from the Materials Cloud three-dimensional crystals database, as copied in the data set Massive Atomic Diversity"}, "ground_state": {"method": "r²SCAN", "program": "our DFT code", "energy_above_hull_meV_per_atom": 134, "magnetic_order": "none"}, "notes_on_the_results": {"notes": ["Part of In 5p lies far down, among the s bands, which pull its lower mark down to −14.1 eV, and can pull its centre too, which comes out at −5.99 eV, so neither is given as a value.", "Within 1.5 eV of the Fermi level the density of states, per eV and atom and averaged over about 0.1 eV, is highest (0.56) at +0.05 eV. It stays above half of that from −0.53 to +1.18 eV. Within 1.5 eV of the Fermi level it is lowest (0.007) at the upper end of that range.", "The remaining notes are on the crystal's structure and ground state.", "The crystal lies 134 meV per atom above another structure of this formula, one from the Materials Project in space group P6_3/mmc."]}, "run_times": {"this_property": ["Our DFT code, r²SCAN single point with density of states (2 atoms, 11×11×11 k-mesh, 19×19×19 k-mesh for the density of states): 6 s on 4 vCPUs (AMD EPYC)."]}}